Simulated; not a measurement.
{"formula": "Rb2SeF6", "space_group": "P-3m1", "property": "effective masses", "method": {"name": "r²SCAN without spin–orbit coupling or phonons, as the bare bands' conductivity masses, averaged over each edge's carriers at 300 K", "program": "The DFT code and BoltzTraP2 26.3.1", "known_error": "We have no test on bands as narrow as its holes', whose masses depend strongly on the functional, and whose real carriers often hop as small polarons, while in our tests the electrons' masses of 12 semiconductors were 8% off HSE06's."}, "notes": ["A carrier's mass is the harmonic mean over directions.", "The distance to the next band is the least at one k-point, among the states within 0.1 eV of the edge.", "Values are capped at 50 mₑ. A heavier mass is only rough, and the interpolation's noise can make it far too light.", "Coordinates of k are in the reciprocal axes of the conventional cell.", "The remaining notes are on the crystal's structure and ground state.", "The gap of a halide in r²SCAN is typically 25 to 35% too narrow, by our tests."], "structure": {"cell": {"a": 5.983, "c": 4.801}, "sites": [["Rb", "2d", "1/3", "2/3", 0.2931], ["Se", "1a", 0, 0, 0], ["F", "6i", 0.1573, 0.8427, 0.7773]], "relaxed_in": "r²SCAN", "starting_structure": "a calculated one, made by putting other elements into a structure from the Materials Project or the Crystallography Open Database and relaxing it with the learned potential PET-OMat"}, "values": {"electron_mass_mₑ": 2.0, "electron_masses_by_direction_mₑ": {"in the ab plane": 1.4, "along c": "over 50"}, "electron_density_of_states_mass_mₑ": 4.0, "effective_density_of_conduction_states_at_300_K_per_cm3": 2e+20, "conduction_bottom_at": "near k = (0, 0, 0.22)", "distance_to_the_next_conduction_band_eV": 0.67, "hole_mass_mₑ": 7.2, "hole_masses_by_direction_mₑ": {"in the ab plane": 5.2, "along c": 30}, "hole_density_of_states_mass_mₑ": 12, "effective_density_of_valence_states_at_300_K_per_cm3": 1.1e+21, "valence_top_at": "H", "distance_to_the_next_valence_band_eV": 2.21}, "ground_state": {"method": "r²SCAN", "program": "dft", "energy_above_hull_meV_per_atom": 0, "magnetic_order": "none"}, "notes_on_the_results": {"notes": ["Electrons, whose edge lies at a point near k = (0, 0, 0.22): 1.35 mₑ in the ab plane and 50 along c, with a harmonic mean of 2.00. Their density-of-states mass, with all bands and valleys, is 4.03 mₑ. At the edge's own wavevector, the next band lies 0.80 eV higher. Among the states within 0.1 eV of the edge, that vertical distance falls to about 0.67 eV."]}, "run_times": {"this_property": ["r²SCAN single point with band energies, 3 runs (9 atoms, 80 k-points): from 7 s (bands at 5 k-points) to 14 s (bands at 53 k-points) on 4 vCPUs (Intel Xeon), summing to 29 s.", "r²SCAN single point with band energies, 3 runs (9 atoms, 80 k-points): from 6 s (bands at 251 k-points) to 9 s (bands at 320 k-points) on 16 vCPUs (Intel Xeon), summing to 22 s.", "BoltzTraP2, band interpolation and Boltzmann transport (9 atoms, 2 bands, 269 irreducible k-points): 5 s on 4 vCPUs (Intel Xeon).", "Together these used 8.1 vCPU-minutes."]}}